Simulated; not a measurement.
{"formula": "Sr2CuAgAs2", "space_group": "P-6m2", "property": "effective masses", "method": {"name": "r²SCAN without spin–orbit coupling or phonons, as the bare bands' conductivity masses, averaged over each edge's carriers at 300 K", "program": "The DFT code and BoltzTraP2 26.3.1"}, "notes": ["A carrier's mass is the harmonic mean over directions.", "The distance to the next band is the least at one k-point, among the states within 0.1 eV of the edge.", "Spin–orbit coupling splits a degenerate valence top, and can make the holes' density-of-states mass lighter."], "caution": "Some of these results are doubtful; see the notes after them.", "structure": {"cell": {"a": 4.407, "c": 8.458}, "sites": [["Sr", "2g", 0, 0, 0.2474], ["Cu", "1c", "1/3", "2/3", 0], ["Ag", "1f", "2/3", "1/3", 0.5], ["As", "1d", "1/3", "2/3", 0.5], ["As", "1e", "2/3", "1/3", 0]], "relaxed_in": "r²SCAN", "starting_structure": "a calculated one from the Open Quantum Materials Database"}, "values": {"electron_mass_mₑ": 0.061, "electron_masses_by_direction_mₑ": {"in the ab plane": 0.043, "along c": 0.37}, "electron_density_of_states_mass_mₑ": 0.073, "effective_density_of_conduction_states_at_300_K_per_cm3": 4.9e+17, "conduction_bottom_at": "Γ", "distance_to_the_next_conduction_band_eV": 0.59, "hole_mass_mₑ": 0.19, "hole_masses_by_direction_mₑ": {"in the ab plane": 0.14, "along c": 0.99}, "hole_density_of_states_mass_mₑ": 0.39, "effective_density_of_valence_states_at_300_K_per_cm3": 6.1e+18, "valence_top_at": "Γ", "distance_to_the_next_valence_band_eV": 0.0}, "ground_state": {"method": "r²SCAN", "program": "dft", "energy_above_hull_meV_per_atom": 26, "magnetic_order": "none"}, "notes_on_the_results": {"notes": ["Two bands meet at the valence top, to within 5 meV.", "The gap of these bands, 0.21 eV, is well under HSE06's with spin–orbit coupling, 0.52, so a light band's mass is probably too light.", "The remaining notes are on the crystal's structure and ground state.", "In r²SCAN, a gap as narrow as this crystal's is often half the real one, or less."], "on_the_method": {"known_error": "These bands' gap is far from HSE06's, which our tests don't cover, and a light band's mass can then be off by a factor of two or more."}}, "run_times": {"this_property": ["r²SCAN single point with band energies, 4 runs (6 atoms, 196 k-points): from 9 s (bands at 42 k-points) to 25 s (bands at 76 k-points) on 4 vCPUs, summing to 83 s.", "r²SCAN single point with band energies, 2 runs (6 atoms, 196 k-points, bands at 320 k-points): 9 to 11 s each on 16 vCPUs (AMD EPYC).", "BoltzTraP2, band interpolation and Boltzmann transport (6 atoms, 4 bands, 363 irreducible k-points): 21 s on 4 vCPUs (AMD EPYC).", "Together these used 12 vCPU-minutes."]}}